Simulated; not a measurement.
{"formula": "Tl2HgCl4", "space_group": "Pbam", "property": "relaxed structure and formation energy", "method": {"name": "r²SCAN+rVV10", "program": "our DFT code"}, "notes": ["A learned potential took the relaxation's first steps, and DFT finished it. No distortion of lower symmetry was looked for, except any that an order of spins or orbitals brings, so the crystal may be unstable against one.", "The values with spin–orbit coupling rest on a further run, with no atom moved. All the others leave it out. In our tests on six compounds, our DFT code and VASP differed by 0.01 eV per atom on average in the coupling's effect on the formation energy.", "The hull is built from a list of measured and predicted phases of these elements, in the same method. Most of those were relaxed by a learned potential and then loosely by DFT, which in a few left the potential's cell as it was.", "Without spin–orbit coupling, which lowers free atoms of Tl, Pb, Bi and Po, the cohesive energy is too high.", "A label such as Cl1 counts that element's sites, in the structure's order.", "The formation energy is relative to hcp Tl, solid Hg and Cl₂ molecules.", "Our list of phases has no other structure of this formula, so none was compared.", "Without spin–orbit coupling, the gap in r²SCAN+rVV10 of a halide of Tl or Pb is typically about 10% too narrow."], "values": {"formation_energy_eV_per_atom": -1.057, "energy_above_hull_meV_per_atom": 22, "cohesive_energy_eV_per_atom": 2.59, "band_gap_eV": 2.66, "gap_is_direct": true, "least_direct_gap_eV": 2.66, "density_g_per_cm3": 6.2, "volume_Å3_per_atom": 28.75, "magnetic_order": "none", "formation_energy_with_spin_orbit_eV_per_atom": -1.001, "band_gap_with_spin_orbit_eV": 2.65, "least_direct_gap_with_spin_orbit_eV": 2.65, "dimensions_of_bonding": 3, "is_polar": false, "nearest_neighbours_Å": {"Hg–Cl": 2.53, "Tl–Cl": 3.16}, "neighbours": {"Tl": "7 Cl at 3.16 to 3.36 Å", "Hg": "6 Cl (2 at 2.53 and 4 at 2.79 Å)", "Cl1": "2 Hg at 2.79 Å (97° apart) and 3 Tl (1 at 3.17, 1 at 3.34 and 1 at 3.36 Å)", "Cl2": "1 Hg at 2.53 Å and 4 Tl at 3.16 Å"}, "lowest_mixture_of_other_formulas": [{"formula": "Tl4HgCl6", "space_group": "P4/mnc", "share_of_atoms": 0.524, "formation_energy_eV_per_atom": -1.131, "structure_is_by_analogy": true}, {"formula": "TlHgCl3", "space_group": "Pnma", "share_of_atoms": 0.476, "formation_energy_eV_per_atom": -1.022, "structure_is_from": "the Materials Project"}], "energy_above_that_mixture_meV_per_atom": 22}, "structure": {"cell": {"a": 8.239, "b": 11.671, "c": 4.185}, "sites": [["Tl", "4g", 0.0805, 0.3299, 0], ["Hg", "2b", 0, 0, 0.5], ["Cl", "4g", 0.2, 0.0721, 0], ["Cl", "4h", 0.1347, 0.8049, 0.5]], "relaxed_in": "r²SCAN+rVV10", "before_relaxation": {"source": "a calculated one, made by putting other elements into a structure from the Materials Project or the Crystallography Open Database and relaxing it with the learned potential PET-OMat", "space_group": "Pbam", "cell": {"a": 8.036, "b": 12.142, "c": 4.574}, "sites": [["Tl", "4g", 0.086, 0.3237, 0], ["Hg", "2b", 0, 0, 0.5], ["Cl", "4g", 0.2185, 0.0621, 0], ["Cl", "4h", 0.1242, 0.8136, 0.5]]}}, "notes_on_the_results": {"notes": ["Through its 7 Cl, Tl shares faces with 2 Tl, edges with 3 Tl and 4 Hg, and corners with 6 Tl and 2 Hg. Through its 6 Cl, Hg shares edges with 8 Tl and 2 Hg, and corners with 4 Tl.", "No moments survive from a start with parallel spins.", "The band gap is direct, at Γ."], "on_the_method": {"known_error": "On compounds with a large volume per atom in our tests, it missed measured formation enthalpies by 0.06 eV per atom and volumes by 1.7% on average. Its competing phases and elements may have used any of our builds. Put on one zero, their energies agreed within 0.13 meV per atom in nine of ten, but about one magnetic run in fifty ended in another state."}}, "run_times": {"relaxation_and_ground_state": ["The learned potential PET-MAD, first guess at the structure, which DFT may not use (14 atoms): 10 s on 4 vCPUs (AMD EPYC).", "Our DFT code, r²SCAN+rVV10 single point, 2 runs (14 atoms): 15 s (16 k-points) and 23 s (30 k-points, spin-polarised) on 4 vCPUs (Intel Xeon).", "Our DFT code, r²SCAN+rVV10 relaxation, 2 runs (14 atoms): 15 s (120 k-points, 2 steps) and 20 s (30 k-points, 8 steps) on 16 vCPUs (Intel Xeon).", "Our DFT code, r²SCAN+rVV10 single point with band energies (14 atoms, 30 k-points, bands at 66 k-points): 11 s on 16 vCPUs (Intel Xeon).", "Our DFT code, r²SCAN+rVV10 single point with band energies (14 atoms, 30 k-points, bands at 8 k-points): 17 s on 4 vCPUs (Intel Xeon).", "Our DFT code, r²SCAN+rVV10+SOC single point with band energies (14 atoms, 16 k-points, bands at 11 k-points): 13 s on 16 vCPUs (Intel Xeon).", "Together these used 20 vCPU-minutes."]}}